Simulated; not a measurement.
{"formula": "YFe2Ga2B", "space_group": "P4/mmm", "property": "orbital make-up of the electronic states", "method": {"name": "r²SCAN, with Löwdin's projections of the states", "program": "our DFT code", "known_error": "In our tests on 61 crystals, our DFT code and VASP agreed within 0.05 eV on a centre and 1 point on a share nine times in ten, but another choice of orbitals often changes a share by 10 to 60% of itself, and typically moves a centre by 0.1 eV, or by 0.3 for an early metal's d and 0.7 for a metal's p."}, "notes": ["Our DFT code projects the states on free atoms' orbitals, made orthogonal by Löwdin's method, and our own script averages over energy, so counts and shares are approximate.", "A shell's centre is the mean energy of the middle 80% of its filled states, over all its element's atoms, and its marks are the means around their 10% and 90% points. Its count includes its share of the bonds, so a formally empty shell has one too.", "Energies are from the Fermi level, and states are counted down to −12 eV, or −17 for Y 4d, Ga 4s, Ga 4p and B 2p. A shell may have gaps between its marks, so its centre is a mean and needn't be a level. Weight in a distant band can pull a mark far out, and the centre too.", "Densities of states are of both spins, and are converged to about 5%, except beside narrow peaks and in dips. Those at the Fermi level are averaged over about 0.1 eV, so beside a steep edge they take in its tail.", "The rest of the states lies in shells that aren't named, such as most elements' outer s, or in no orbital, as between the atoms. Most metals' empty p shells aren't projected on, so their neighbours' counts and shares take in part of that weight.", "The d shell of Y is wide enough to take in part of the neighbours' states, so its weight in the filled states and at the Fermi level can be too high.", "The remaining notes are on the crystal's structure and ground state.", "r²SCAN puts the magnetic metals Cr, Fe and Co too low in energy beside many of their compounds, so one that has been made can seem unstable, most of all where that element is among its competing phases.", "r²SCAN can give a metal moments that are too large, or that the real one lacks, and can choose the wrong order."], "caution": "The crystal's structure or ground state is in some doubt; see the notes after the results.", "structure": {"cell": {"a": 4.005, "c": 5.45}, "sites": [["Y", "1a", 0, 0, 0], ["Fe", "2e", 0, 0.5, 0.5], ["Ga", "2h", 0.5, 0.5, 0.2292], ["B", "1b", 0, 0, 0.5]], "relaxed_in": "r²SCAN", "starting_structure": "a calculated one from the Alexandria database"}, "values": {"filled_shells": {"Y 4d": {"electrons_per_atom": 2.1, "centre_eV": -2.71, "lower_mark_eV": -7.5, "upper_mark_eV": -0.4}, "Fe 3d": {"electrons_per_atom": 6.8, "centre_eV": -2.64, "lower_mark_eV": -4.7, "upper_mark_eV": -0.7}, "Ga 4s": {"electrons_per_atom": 1.1, "centre_eV": -7.14, "lower_mark_eV": -9.5, "upper_mark_eV": -3.8}, "Ga 4p": {"electrons_per_atom": 2.3, "centre_eV": -3.21, "lower_mark_eV": -7.6, "upper_mark_eV": -1.0}, "B 2p": {"electrons_per_atom": 2.6, "centre_eV": -3.47, "lower_mark_eV": -6.2, "upper_mark_eV": -1.4}}, "states_at_the_fermi_level_per_eV_per_atom": 0.39, "mean_states_per_eV_per_atom_in_ranges_from_the_fermi_level": {"−1.5 to 0 eV": 0.54, "−0.3 to 0 eV": 0.36, "0 to 0.3 eV": 0.47, "0 to 1.5 eV": 0.53}, "shares_at_the_fermi_level_percent": {"Fe 3d": 46, "Y 4d": 31, "Ga 4p": 14, "B 2p": 4, "Ga 4s": 1, "the rest": 5}, "states_at_the_fermi_level_per_eV_per_atom_of_its_element": {"Y 4d": 0.73, "Fe 3d": 0.54, "Ga 4s": 0.013, "Ga 4p": 0.16, "B 2p": 0.09}}, "ground_state": {"method": "r²SCAN", "program": "our DFT code", "energy_above_hull_meV_per_atom": 123, "magnetic_order": "antiferromagnetic"}, "notes_on_the_results": {"notes": ["Within 1.5 eV of the Fermi level the density of states, per eV and atom and averaged over about 0.1 eV, is highest (0.89) at −0.90 eV. It stays above half of that from −1.08 to −0.28 eV. Within 1.5 eV of the Fermi level it is lowest (0.22) at −1.20 eV.", "The remaining notes are on the crystal's structure and ground state.", "In its magnetic order, a distortion strains the crystal by up to 1.2%, which is averaged out in the structure that is given."]}, "run_times": {"this_property": ["Our DFT code, r²SCAN single point with density of states (12 atoms, 294 k-points, 12×12×12 k-mesh for the density of states, spin-polarised): 74 s on 16 vCPUs (AMD EPYC)."]}}